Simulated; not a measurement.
{"formula": "Ca2Te2O7", "space_group": "Cm", "property": "piezoelectric response", "method": {"name": "r²SCAN, from the Berry phases and stresses of strained cells, the Born charges and the vibrations at Γ, at 0 K", "program": "dft", "known_error": "In our tests of r²SCAN on three crystals like wurtzite, d₃₃ was 2 to 20% from the measured one, and a soft crystal's coefficients, or those whose electrons' and atoms' parts largely cancel, can be much further off."}, "notes": ["The coefficients are the independent ones of one domain, in Voigt's notation, with x along a and y in the plane of a and b. e is for a held strain, and d for a free crystal. Both change sign in the inverted crystal.", "The values leave out spin–orbit coupling.", "The remaining notes are on the crystal's structure and ground state.", "The gap in r²SCAN is typically 20 to 30% too narrow, by our tests."], "caution": "The crystal's structure or ground state is in some doubt; see the notes after the results.", "values": {"largest_longitudinal_e_C_per_m2": null, "largest_longitudinal_d_pC_per_N": null, "largest_shear_d_pC_per_N": null, "size_of_hydrostatic_d_pC_per_N": null, "largest_longitudinal_g_mV_m_per_N": null, "largest_thickness_coupling_k2_percent": null, "largest_shear_thickness_coupling_k2_percent": null, "largest_clamped_film_e31f_C_per_m2": null, "largest_harvesting_figure_GPa": null, "e_C_per_m2": null, "d_pC_per_N": null}, "structure": {"cell": {"a": 7.392, "b": 8.437, "c": 5.11, "beta": 90.26}, "sites": [["Ca", "4b", 0, 0.2255, 0], ["Te", "2a", 0.2151, 0, 0.5255], ["Te", "2a", 0.7038, 0, 0.4677], ["O", "2a", 0.0991, 0, 0.2062], ["O", "2a", 0.4375, 0, 0.3232], ["O", "2a", 0.9701, 0, 0.6762], ["O", "4b", 0.2436, 0.3367, 0.2315], ["O", "4b", 0.2705, 0.1761, 0.7262]], "relaxed_in": "r²SCAN", "starting_structure": "a calculated one from the Alexandria database"}, "ground_state": {"method": "r²SCAN", "program": "dft", "energy_above_hull_meV_per_atom": 64, "magnetic_order": "none"}, "notes_on_the_results": {"notes": ["No reliable coefficients were found. With the atoms free, the lowest eigenvalue of the elastic constants, which counts a shear's constant twice, is −17.9 GPa, and still −10.8 GPa with the vibrations and strains stiffened by their likely error, so in this method the structure is mechanically unstable. The lowest eigenvalue belongs to a strain in the proportions ε₄ = 1, ε₆ = −0.8, with x along a and y in the plane of a and b. What the strained cells gave in r²SCAN follows. Those numbers are for a cell that is held in this shape, and don't count as results. Elastic constants, with the atoms free and no field: C₁₁ = 193, C₁₂ = 16.9, C₁₃ = 30.2, C₂₂ = 38.0, C₂₃ = 5.0, C₃₃ = 93.0, C₄₄ = 14.4, C₅₅ = 52.9, C₆₆ = 29.0, C₁₅ = 20.3, C₂₅ = 12.0, C₃₅ = 6.4 and C₄₆ = 29.8 GPa. Piezoelectric stress coefficients, with x along a and y in the plane of a and b: e₁₁ = −1.33, e₁₂ = −2.96, e₁₃ = −2.62, e₁₅ = −1.08, e₂₄ = −0.54, e₂₆ = 0.72, e₃₁ = −0.32, e₃₂ = −0.88, e₃₃ = −0.95 and e₃₅ = −0.24 C/m².", "The remaining notes are on the crystal's structure and ground state.", "The crystal's relaxation moved far from the starting structure."]}, "run_times": {"this_property": ["r²SCAN DFPT Γ-point phonons, permittivity and Born charges with their ground state (11 atoms, 54 k-points, further k-points of its own for the field's response): 29 s on 16 vCPUs (Intel Xeon).", "r²SCAN single point with Berry-phase polarisation, 9 runs (11 atoms, 5×5×5 k-mesh): 16 to 27 s each on 4 vCPUs (Intel Xeon), summing to 3.3 min.", "Together these used 21 vCPU-minutes."]}}